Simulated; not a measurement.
{"formula": "NiSb2O6", "space_group": "P4_2/mnm", "property": "vacancy", "of": {"defect": "Ni vacancy", "charge": 0}, "method": {"name": "r²SCAN+U (U = 2.4 eV on Ni) supercell, relaxed in a fixed cell", "program": "dft", "known_error": ""}, "notes": ["It is in an antiferromagnetic supercell of 108 atoms that repeats every 10.4 Å.", "With a U, the energy of elemental Ni has a shift that is fitted to measured formation enthalpies.", "In the compound the chemical potential of Ni is at most its element's, and wherever it is lower, the vacancy costs less by as much.", "Only the neutral defect was calculated, though in a crystal with a gap a charged one may cost less.", "The values leave out spin–orbit coupling.", "The remaining notes are on the crystal's structure and ground state.", "In our tests on oxides of divalent Mn or Ni, the gap in r²SCAN with a U was mostly too narrow, by up to 1.8 eV.", "r²SCAN+U can choose the wrong magnetic order, or give one to a crystal that really has none."], "structure": {"cell": {"a": 4.661, "c": 9.256}, "sites": [["Ni", "2a", 0, 0, 0], ["Sb", "4e", 0, 0, 0.3323], ["O", "4f", 0.3097, 0.3097, 0], ["O", "8j", 0.302, 0.302, 0.3284]], "relaxed_in": "r²SCAN+U (U = 2.4 eV on Ni)", "starting_structure": "a calculated one from the Materials Project"}, "values": {"formation_energy_with_its_atom_put_in_its_element_eV": 6.47, "element_as": "Ni's fitted energy", "change_of_net_moment_muB": 0.0}, "ground_state": {"method": "r²SCAN+U", "program": "dft", "energy_above_hull_meV_per_atom": 0, "magnetic_order": "antiferromagnetic"}, "notes_on_the_results": {"notes": ["Relaxing moves the nearest atoms: 6 O by 0.08 Å outwards on average.", "The crystal's gap in r²SCAN+U is 1.94 eV, and the vacancy leaves 2.0 empty states in it, about 0.4 eV above the valence band.", "If Ni's charge in the crystal is +2, as was assumed, its vacancy leaves two holes. A U can hold them on single atoms, so relaxations were started with them on chosen atoms, and with none chosen. In the lowest, they go partly to 1 Ni at 5.7 Å and 1 Ni at 6.6 Å from the empty site. The moment within those atoms' spheres is 1.2 μB, against 1.7 in the crystal. Of the three starts, one ended in that state. The start on 1 Ni at 4.7 Å and 1 Ni at 6.6 Å ended with them partly on 1 Ni at 6.6 Å, 0.05 eV higher. The start with none chosen ended with them partly on 1 Ni at 6.6 Å, 0.05 eV higher. No start put a lone hole on a single anion. Other placements may be lower.", "A learned potential (PET-OMat) gave DFT its first guess, and found no other low minimum by pushing the atoms around this vacancy. Two further starting structures for DFT had a new bond between two of the vacancy's anions. Those gave no clearly lower form."]}, "run_times": {"this_property": ["The learned potential PET-OMat, relaxations of a supercell with a vacancy (107 atoms, 1 defect position): 82 s on 16 vCPUs (AMD EPYC).", "r²SCAN+U relaxation in a fixed cell, 10 runs (8 k-points, spin-polarised): from 2.4 min (108 atoms, 6 steps) to 9.8 min (107 atoms, 19 steps) on 16 vCPUs (AMD EPYC), summing to 60 min.", "r²SCAN+U single point (36 atoms, 24 k-points, spin-polarised): 60 s on 4 vCPUs (AMD EPYC).", "r²SCAN+U single point, 2 runs (spin-polarised): 26 s (36 atoms, 36 k-points) and 1.8 min (107 atoms, 12 k-points) on 16 vCPUs (AMD EPYC).", "Together these used 17 vCPU-hours.", "Its runs, timed or not, include those on the perfect crystal, but not any shared ones behind its element's energy."]}}